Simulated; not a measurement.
{"formula": "Zr3Cu4Sn2", "space_group": "P-62m", "property": "plasma frequency and Fermi velocity", "method": {"name": "r²SCAN", "program": "The DFT code and BoltzTraP2 26.3.1", "known_error": "In our tests on 28 metals, its plasma frequencies missed the measured ones by 13% in the median and were mostly too high, most of all in the magnets Fe and FeSn, at 1.7 and 2.6 times the measured."}, "notes": ["BoltzTraP2 interpolated the bands from 4557 irreducible k-points. The sums over the Fermi surface are at 300 K, without spin–orbit coupling. The plasma frequency is Drude's, unscreened. All electrons are taken to have one mean free path λ, which isn't calculated. Correlations that make electrons heavier are left out."], "values": {"plasma_frequency_eV": 1.63, "rms_fermi_velocity_1e5_m_per_s": 1.99, "resistivity_times_mean_free_path_1e-16_ohm_m2": 42.5, "lowest_plasma_frequency_eV": 1.44, "highest_plasma_frequency_eV": 1.95, "resistivity_times_mean_free_path_along_best_axis_1e-16_ohm_m2": 30.4, "resistivity_times_mean_free_path_along_worst_axis_1e-16_ohm_m2": 53.1}, "structure": {"cell": {"a": 6.593, "c": 4.223}, "sites": [["Zr", "3f", 0.394, 0, 0], ["Cu", "1a", 0, 0, 0], ["Cu", "3g", 0.7763, 0, 0.5], ["Sn", "2d", "1/3", "2/3", 0.5]], "relaxed_in": "r²SCAN", "starting_structure": "a calculated one from the Alexandria database"}, "ground_state": {"method": "r²SCAN", "program": "dft", "energy_above_hull_meV_per_atom": 66, "magnetic_order": "none"}, "notes_on_the_results": {"notes": ["The plasma frequency is 1.44 eV in the ab plane and 1.95 along c, with a root mean square of 1.63. On their own k-mesh, these sums have 0.45 states per eV and atom at the Fermi level.", "The resistivity times λ is 53.1 × 10⁻¹⁶ Ω m² in the ab plane and 30.4 along c, with a harmonic mean of 42.5."]}, "run_times": {"this_property": ["r²SCAN single point with band energies, 2 runs (9 atoms, 324 k-points): 20 s (bands at 48 k-points) and 29 s (bands at 126 k-points) on 4 vCPUs (AMD EPYC).", "r²SCAN single point with band energies, 13 runs (9 atoms, 324 k-points): from 19 s (bands at 288 k-points) to 2.0 min (bands at 1,139 k-points) on 16 vCPUs, summing to 6.9 min.", "BoltzTraP2, band interpolation and Boltzmann transport, 5 runs (9 atoms, 5 bands): from 3 s (48 irreducible k-points) to 24 s (1,760 irreducible k-points) on 4 vCPUs (AMD EPYC), summing to 38 s.", "BoltzTraP2, band interpolation and Boltzmann transport (9 atoms, 5 bands, 4,557 irreducible k-points): 2.7 min on 32 vCPUs (AMD EPYC).", "Together these used 3.4 vCPU-hours."]}}